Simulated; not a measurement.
{"formula": "AgGa3Al", "space_group": "Pmma", "property": "plasma frequency and Fermi velocity", "method": {"name": "r²SCAN", "program": "The DFT code and BoltzTraP2 26.3.1", "known_error": "In our tests on 28 metals, its plasma frequencies missed the measured ones by 13% in the median and were mostly too high, most of all in the magnets Fe and FeSn, at 1.7 and 2.6 times the measured."}, "notes": ["BoltzTraP2 interpolated the bands from 1320 irreducible k-points. The sums over the Fermi surface are at 300 K, without spin–orbit coupling. The plasma frequency is Drude's, unscreened. All electrons are taken to have one mean free path λ, which isn't calculated. Correlations that make electrons heavier are left out."], "values": {"plasma_frequency_eV": 6.23, "rms_fermi_velocity_1e5_m_per_s": 9.58, "resistivity_times_mean_free_path_1e-16_ohm_m2": 13.0, "lowest_plasma_frequency_eV": 5.46, "highest_plasma_frequency_eV": 7.07, "resistivity_times_mean_free_path_along_best_axis_1e-16_ohm_m2": 10.2, "resistivity_times_mean_free_path_along_worst_axis_1e-16_ohm_m2": 16.3}, "structure": {"cell": {"a": 10.498, "b": 2.852, "c": 6.013}, "sites": [["Ag", "2a", 0, 0, 0], ["Ga", "2f", 0.25, 0.5, 0.0094], ["Ga", "4j", 0.0959, 0.5, 0.6491], ["Al", "2e", 0.25, 0, 0.3808]], "relaxed_in": "r²SCAN", "starting_structure": "a calculated one from the Alexandria database"}, "ground_state": {"method": "r²SCAN", "program": "dft", "energy_above_hull_meV_per_atom": 102, "magnetic_order": "none"}, "notes_on_the_results": {"notes": ["The plasma frequency is 7.07 eV along b, 6.05 along a and 5.46 along c, with a root mean square of 6.23. On their own k-mesh, these sums have 0.29 states per eV and atom at the Fermi level.", "The resistivity times λ is 10.2 × 10⁻¹⁶ Ω m² along b, 14.2 along a and 16.3 along c, with a harmonic mean of 13.0."]}, "run_times": {"this_property": ["r²SCAN single point with band energies, 7 runs (10 atoms, 264 k-points): from 7 s (bands at 90 k-points) to 51 s (bands at 1,320 k-points) on 16 vCPUs, summing to 2.2 min.", "BoltzTraP2, band interpolation and Boltzmann transport, 4 runs (10 atoms, 8 bands): from 22 s (210 irreducible k-points) to 28 s (1,320 irreducible k-points) on 4 vCPUs (AMD EPYC), summing to 95 s.", "Together these used 42 vCPU-minutes."]}}